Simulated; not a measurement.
{"formula": "HgCd4Se5", "space_group": "P3m1", "property": "effective masses", "method": {"name": "r²SCAN+rVV10 without spin–orbit coupling or phonons, as the bare bands' conductivity masses, averaged over each edge's carriers at 300 K", "program": "The DFT code and BoltzTraP2 26.3.1"}, "notes": ["A carrier's mass is the harmonic mean over directions.", "The distance to the next band is the least at one k-point, among the states within 0.1 eV of the edge.", "Spin–orbit coupling on its heavy atoms can change the masses markedly.", "Spin–orbit coupling splits a degenerate valence top, and can make the holes' density-of-states mass lighter.", "Values are capped at 50 mₑ. A heavier mass is only rough, and the interpolation's noise can make it far too light."], "caution": "Some of these results are doubtful; see the notes after them.", "structure": {"cell": {"a": 4.322, "c": 35.27}, "sites": [["Hg", "1a", 0, 0, 0], ["Hg", "1a", 0, 0, 0.2008], ["Cd", "1a", 0, 0, 0.4006], ["Cd", "1a", 0, 0, 0.6], ["Cd", "1a", 0, 0, 0.7995], ["Cd", "1b", "1/3", "2/3", 0.0998], ["Cd", "1b", "1/3", "2/3", 0.3008], ["Cd", "1b", "1/3", "2/3", 0.5003], ["Cd", "1b", "1/3", "2/3", 0.6997], ["Cd", "1b", "1/3", "2/3", 0.8991], ["Se", "1a", 0, 0, 0.0755], ["Se", "1a", 0, 0, 0.2763], ["Se", "1a", 0, 0, 0.4756], ["Se", "1a", 0, 0, 0.6751], ["Se", "1a", 0, 0, 0.8745], ["Se", "1b", "1/3", "2/3", 0.175], ["Se", "1b", "1/3", "2/3", 0.3759], ["Se", "1b", "1/3", "2/3", 0.5753], ["Se", "1b", "1/3", "2/3", 0.7748], ["Se", "1b", "1/3", "2/3", 0.9742]], "relaxed_in": "r²SCAN+rVV10", "starting_structure": "a calculated one from the Materials Project"}, "values": {"electron_mass_mₑ": 0.077, "electron_masses_by_direction_mₑ": {"in the ab plane": 0.068, "along c": 0.1}, "electron_density_of_states_mass_mₑ": 0.069, "effective_density_of_conduction_states_at_300_K_per_cm3": 4.6e+17, "conduction_bottom_at": "Γ", "distance_to_the_next_conduction_band_eV": 0.55, "hole_mass_mₑ": 0.99, "hole_masses_by_direction_mₑ": {"in the ab plane": 0.67, "along c": "over 50"}, "hole_density_of_states_mass_mₑ": 1.3, "effective_density_of_valence_states_at_300_K_per_cm3": 3.8e+19, "valence_top_at": "Γ", "distance_to_the_next_valence_band_eV": 0.0}, "ground_state": {"method": "r²SCAN+rVV10", "program": "dft", "energy_above_hull_meV_per_atom": 7, "magnetic_order": "none"}, "notes_on_the_results": {"notes": ["Holes, whose edge lies at Γ: 0.67 mₑ in the ab plane and 55 along c, with a harmonic mean of 0.99. Their density-of-states mass, with all bands and valleys, is 1.32 mₑ. Two bands meet at the edge.", "The gap of these bands, 0.46 eV, is well under HSE06's with spin–orbit coupling, 0.82, so a light band's mass is probably too light.", "The remaining notes are on the crystal's structure and ground state.", "The ground state's band edges weren't searched for again with spin–orbit coupling, so its gap with that may be too wide.", "In r²SCAN+rVV10, a gap as narrow as this crystal's is often half the real one, or less."], "on_the_method": {"known_error": "These bands' gap is far from HSE06's, which our tests don't cover, and a light band's mass can then be off by a factor of two or more."}}, "run_times": {"this_property": ["r²SCAN+rVV10 single point with band energies, 6 runs (20 atoms, 49 k-points): from 22 s (bands at 19 k-points) to 2.2 min (bands at 320 k-points) on 16 vCPUs, summing to 6.3 min.", "r²SCAN+rVV10 single point with band energies (20 atoms, 49 k-points, bands at 1 k-point): 37 s on 4 vCPUs (AMD EPYC).", "BoltzTraP2, band interpolation and Boltzmann transport (20 atoms, 10 bands, 109 irreducible k-points): 6 s on 4 vCPUs (Intel Xeon).", "Together these used 1.7 vCPU-hours."]}}